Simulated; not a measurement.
{"formula": "Cu2OI", "space_group": "I-42d", "property": "band gap", "method": {"name": "HSE06, without phonons or spin–orbit coupling", "program": "dft", "known_error": "In our tests HSE06 and r²SCAN disagreed on which magnets are half-metals, as on Co₂MnSi and Co₂FeSi, and we have no test of one spin's gap against measurement."}, "notes": ["HSE06 exaggerates a metal's splitting of the spins, and can make a half-metal of one that really has no such gap, or no moments.", "The calculation keeps the crystal's symmetry, so it could miss a gap that needs orbitals or charges to order, or atoms to pair.", "The remaining notes are on the crystal's structure and ground state.", "r²SCAN binds monovalent Cu in oxides too weakly against divalent Cu and the metal, by about 0.1 eV for each Cu atom in our test against measurement. So it makes Cu₂O unstable against CuO and Cu, though the real one is stable. r²SCAN binds monovalent Cu in halides too weakly against divalent Cu and the metal, by 0.3 to 0.5 eV for each Cu atom in our tests against measurement. So it makes the real CuCl, CuBr and CuI unstable, and halides with less Cu too stable.", "Without a U, r²SCAN can turn an insulating oxide or halide with moments into a metal.", "r²SCAN can give a metal moments that are too large, or that the real one lacks, and can choose the wrong order."], "caution": "The crystal's structure or ground state is in some doubt; see the notes after the results.", "structure": {"cell": {"a": 5.148, "c": 10.791}, "sites": [["Cu", "8d", 0.0732, 0.25, 0.125], ["O", "4a", 0, 0, 0], ["I", "4b", 0, 0, 0.5]], "relaxed_in": "r²SCAN", "starting_structure": "a guess, made by putting other elements into a known structure and scaling its cell"}, "values": {"band_gap_eV": 0.0, "gap_of_one_spin_eV": 2.84, "sizes_of_the_largest_moments_within_atomic_spheres_μB": {"Cu": 0.37, "O": 0.18, "I": 0.12}}, "ground_state": {"method": "r²SCAN", "program": "dft", "energy_above_hull_meV_per_atom": 141, "band_gap_eV": 0.0, "band_gap_with_spin_orbit_eV": 0.0, "magnetic_order": "ferromagnetic"}, "notes_on_the_results": {"notes": ["It is a half-metal in HSE06: the majority spin has a gap of 2.84 eV, with the Fermi level about 0.9 eV above the gap's lower edge.", "In r²SCAN it is a half-metal too.", "The remaining notes are on the crystal's structure and ground state.", "The crystal's relaxation moved far from the starting structure."]}, "run_times": {"this_property": ["HSE06 single point with band energies, 2 runs (8 atoms, 147 k-points, bands at 8 k-points, spin-polarised): 1.9 to 2.0 min each on 16 vCPUs (Intel Xeon).", "PBEsol+U single point, 2 runs (8 atoms, 16 k-points, spin-polarised): 9 to 15 s each on 4 vCPUs (Intel Xeon).", "PBEsol+U search for the lowest filling of the orbitals (8 atoms, 16 k-points, spin-polarised, light settings): 30 s on 4 vCPUs (Intel Xeon).", "Together these used 67 vCPU-minutes."]}}